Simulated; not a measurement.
{"material": "amorphous Hf₉₀Y₁₀ oxide", "nominal_atomic_percent": {"Hf": 30.51, "O": 66.1, "Y": 3.39}, "how_its_cells_were_made": "The learned potential PET-MAD-S 1.6 cooled 6 melts of about 100 atoms (starting temperature 4300 to 4500 K) at 95 to 280 K/ps, with its pressure corrected to DFT's, to 45% of their starting temperature, and then to 300 K in a few ps. VASP, in r²SCAN+rVV10 without spin, then relaxed each glass's atoms and volume at 0 K. Springs kept the hot anions from pairing. So fast a quench leaves more disorder than a real glass has, and the composition may really crystallise or unmix.", "cell": "Number 5 of 6. One cell's values scatter about the glass's.", "atoms_in_the_cell": {"Hf": 31, "O": 68, "Y": 4}, "structure": {"method": "A learned potential's quench, last relaxed in r²SCAN+rVV10 by our DFT code.", "cubic_cell_side_angstrom": 10.826, "positions_angstrom": {"Hf": [[4.73, 0.17, 5.87], [5.66, 5.59, 8.33], [10.23, 8.39, 8.32], [9.79, 0.16, 5.7], [1.42, 4.42, 1.69], [4.0, 8.06, 9.23], [9.86, 2.59, 0.47], [5.09, 6.73, 5.6], [9.14, 3.54, 4.26], [0.77, 5.18, 5.6], [1.75, 2.47, 4.21], [9.01, 5.85, 10.68], [9.62, 7.68, 4.35], [8.7, 0.43, 9.08], [6.34, 8.54, 0.53], [8.11, 0.91, 2.69], [5.31, 0.45, 9.28], [2.86, 1.9, 0.7], [6.92, 5.64, 2.7], [4.27, 5.47, 0.46], [6.69, 9.22, 3.83], [1.81, 8.2, 5.77], [6.98, 2.36, 7.09], [9.49, 9.44, 0.95], [6.45, 3.02, 0.16], [3.78, 7.4, 2.79], [2.64, 9.57, 0.63], [0.04, 2.61, 7.58], [8.68, 5.59, 7.01], [3.8, 3.17, 6.73], [0.84, 10.1, 3.0]], "O": [[5.59, 3.53, 7.96], [8.12, 3.8, 6.29], [6.58, 1.87, 1.84], [5.56, 2.39, 5.68], [8.68, 5.65, 1.82], [10.53, 4.72, 7.54], [5.47, 4.16, 1.7], [4.54, 9.74, 8.14], [2.34, 8.73, 2.64], [9.49, 7.42, 6.66], [2.54, 0.51, 10.16], [10.24, 1.99, 9.4], [6.01, 7.56, 9.49], [0.92, 2.45, 1.14], [0.97, 8.99, 7.42], [3.37, 1.69, 5.12], [10.5, 6.77, 9.47], [6.41, 0.32, 7.15], [8.95, 1.51, 7.26], [9.21, 2.65, 2.42], [0.68, 9.71, 0.93], [9.49, 5.5, 4.94], [8.53, 9.58, 4.71], [3.0, 9.91, 5.96], [7.53, 9.78, 1.89], [8.9, 9.82, 7.47], [0.57, 0.78, 6.98], [8.34, 7.85, 0.2], [9.92, 9.77, 9.76], [7.03, 1.8, 9.25], [0.51, 4.14, 3.46], [7.56, 7.29, 3.86], [7.19, 3.95, 3.78], [2.78, 4.01, 0.11], [8.33, 3.8, 10.78], [5.98, 0.33, 4.06], [3.7, 7.59, 0.54], [3.41, 7.5, 4.79], [4.76, 1.89, 10.66], [9.86, 10.8, 2.51], [5.28, 8.72, 2.47], [2.59, 0.37, 2.01], [2.22, 8.85, 9.56], [1.67, 6.42, 6.96], [5.69, 8.92, 5.56], [8.8, 0.82, 0.41], [0.76, 6.88, 4.54], [5.14, 6.04, 3.72], [5.75, 4.71, 10.15], [2.85, 5.75, 2.06], [7.92, 5.61, 8.87], [4.56, 7.36, 7.45], [4.53, 5.07, 6.51], [2.43, 4.05, 5.37], [4.02, 1.29, 7.67], [0.21, 9.29, 4.9], [3.67, 5.94, 9.31], [10.13, 8.27, 2.55], [10.79, 3.07, 5.56], [4.73, 9.79, 10.7], [8.62, 1.49, 4.64], [6.84, 6.53, 6.75], [0.01, 4.74, 0.23], [5.96, 6.63, 1.2], [1.96, 3.31, 7.95], [2.98, 2.97, 2.64], [7.03, 10.05, 9.59], [0.6, 0.86, 4.27]], "Y": [[5.27, 2.67, 3.46], [6.72, 8.85, 7.59], [1.47, 5.33, 8.97], [2.24, 10.66, 8.06]]}}, "density": {"method": "The volume that VASP's r²SCAN+rVV10 gave after the learned potential's quench.", "known_error": "It was 4% from the measured density (root mean square) in 45 oxide glasses and dense films.", "g_per_cm3": 9.13}, "thermal_conductivity": {"method": "Calculated by the harmonic theory of Allen and Feldman, in r²SCAN+rVV10 without spin, by our plane-wave PAW DFT code. That relaxed the cell's atoms again at its volume, to 0.003 eV/Å, and found its force constants by perturbation theory, at 500 eV and Γ. They were interpolated to 4×4×4 wavevectors, with the long-ranged forces of the Born charges. A mode's diffusivity sums its couplings to the others by the heat flux, and we gave that sum's delta function a Gaussian's standard deviation of 1.1 meV, which is four spacings of the lower half of the modes. The modes have Bose–Einstein statistics, and the structure is frozen at every temperature. Anharmonicity, the long free paths of sound waves, any electrons' heat and a film's interfaces are left out.", "known_error": "It usually reads low, and it failed its check on films. For about 55 bulk oxide glasses at room temperature, it gave a median 0.8 of the measured value, and 0.65 to 1.1 for eight in ten. About a quarter of those were measured as diffusivities, which we multiplied by our own heat capacities. For 19 oxide and nitride films the median was 0.8 too, but that range was 0.5 to 1.6, and it predicted the changes between one laboratory's films no better than assuming none. In–Zn and In–Ga–Zn oxides read 0.45 to 0.75, and no oxide of Hf or Zr could be checked. Other temperatures are nearly unchecked, and the cold values can be much lower still, as Si₃N₄'s was at 100 K.", "at_300_k_w_per_m_k": 0.887, "along_x_y_and_z_at_300_k_w_per_m_k": [0.84, 0.959, 0.863], "by_temperature_w_per_m_k": {"100 K": 0.429, "150 K": 0.599, "200 K": 0.728, "250 K": 0.821, "300 K": 0.887, "400 K": 0.971, "500 K": 1.02, "600 K": 1.04}}, "dielectric_response": {"method": "Perturbation theory in r²SCAN+rVV10 by our DFT code, on a shifted 2×2×2 mesh, with the ions' part from the harmonic modes at Γ. One soft mode can dominate that part in a cell.", "known_error": "These weren't themselves checked against measurements. In 356 oxide cells both constants were a median 2% above those of a method in VASP, whose static constant erred by about 25% against measured oxides. That one was 1.6 to 1.8 times too high for five of nine films with much La or Zr, and only 0.4 to 0.6 of the four highest measured constants, those of Nb₂O₅, SrTa₂O₆, LaLuO₃ and a bismuth borate.", "electronic_dielectric_constant": 4.41, "static_dielectric_constant": 21.2, "mean_born_charges_e": {"Hf": 5.02, "O": -2.52, "Y": 3.95}}, "notes_on_the_results": {"remarks": ["1 of the 6 melts showed Bragg peaks at first, and ended amorphous only when cooled again, faster."]}, "run_times": ["r²SCAN+rVV10 relaxation, perturbation theory with a field and Allen–Feldman sums in our DFT code (103 atoms): 875 s on 16 vCPUs (AMD EPYC)."]}